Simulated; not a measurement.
{"formula": "LiTaO3", "space_group": "R3c", "property": "sound speeds, the Debye temperature, and rough estimates of the thermal conductivity", "method": {"name": "Christoffel's equation for sound, starting from the crystal as relaxed in BEEF-vdW", "program": "VASP 6.6.1", "run_in": "BEEF-vdW", "by_quantity": ["Debye temperature, longitudinal speed of sound, transverse speed of sound: BEEF-vdW, from the elastic constants"], "in_general": "The elastic constants, from strained cells in the ground state's own method, give the speeds and the Debye temperature. Cahill's model gives the conductivity of a glass, and Slack's formula a rough one for the crystal, with no scattering calculated and the anharmonicity guessed from Poisson's ratio. In our test on 51 measured crystals, with r²SCAN's elastic constants, Slack's was typically off by a factor of 2.6, either way. The ground state's own program gives the stresses. Our own scripts fit the elastic constants to them, and apply the published formulas."}, "values": {"longitudinal_sound_speed_of_a_polycrystal_in_km/s": 5.63, "shear_sound_speed_of_a_polycrystal_in_km/s": 3.33, "Debye_mean_of_the_sound_speeds_in_km/s": 3.69, "highest_sound_speed_in_any_direction_in_km/s": 5.92, "lowest_sound_speed_in_any_direction_in_km/s": 3.25, "acoustic_impedance_of_a_polycrystal_in_MRayl": 40.7, "Debye_temperature_from_the_elastic_constants_in_K": 496, "least_lattice_thermal_conductivity_at_300_K_by_Cahill's_model_in_W/(m_K)": 1.19, "lattice_thermal_conductivity_at_300_K_by_Slack's_formula_in_W/(m_K)": 14.7}, "structure": {"cell": {"a": 5.185, "c": 13.974}, "sites": [["Li", "6a", 0, 0, 0], ["Ta", "6a", 0, 0, 0.2176], ["O", "18b", 0.0469, 0.3424, 0.2853]], "relaxed_in": "BEEF-vdW", "starting_structure": "a measured one from the Crystallography Open Database"}, "notes_on_the_results": {"notes": ["Sound, from the elastic constants by VASP's BEEF-vdW: in a polycrystal 5.63 km/s lengthwise and 3.33 in shear, from a bulk modulus of 122 GPa, a shear modulus of 80.0 GPa and a density of 7.22 g/cm³. Its acoustic impedance is 40.7 MRayl.", "The three waves' speeds in km/s are 5.55, 3.38 and 3.25 along a; 5.92, 3.25 and 3.25 along c. Over all directions they range from 3.25 to 5.92.", "Debye temperature: 496 K, from a mean speed of 3.69 km/s, which is over the single crystal's directions and weights the slowest waves most.", "Cahill's model gives 1.19 W/(m K) at 300 K for the conductivity that its lattice would have as a glass, which is roughly the least that it could have.", "Slack's formula gives 15 W/(m K) at 300 K, for 10 atoms in the primitive cell and a Grüneisen parameter of 1.42, which is only guessed from Poisson's ratio, 0.23. No scattering of phonons was calculated."]}, "run_times": {"this_calculation": ["The learned potential PET-OMat, finite-difference Hessian to precondition DFT's relaxation, 5 runs (10 atoms): 10 to 11 s each on 4 vCPUs (AMD EPYC), summing to 52 s.", "VASP, BEEF-vdW relaxation in a fixed cell for the elastic constants, 5 runs (10 atoms, 196 k-points): from 67 s (2 steps) to 4.6 min (4 steps) on 16 vCPUs, summing to 17 min.", "Together these used 4.7 vCPU-hours."]}}